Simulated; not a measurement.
{"property": "how strain changes a hop's barrier", "host": "zinc-blende GaSb", "formula": "GaSb", "defect": "B on a site of Ga paired with a vacancy of Ga", "symbol": "B_Ga–v_Ga", "method": "Plane-wave PAW DFT, in a supercell of 256 sites with one k-point away from Γ, Gaussian smearing of 0.01 eV and no symmetry, at 0 K and without vibrations, dispersion or spin–orbit coupling. The starts are the lowest form and the highest saddle of the lowest path for long-range travel that a search with elastic bands had found in r²SCAN, without strain and with an older build. That path keeps the vacancy within 6.0 Å of the guest. r²SCAN relaxed the atoms to 0.005 eV/Å without strain, and to 0.01 at each strain of the series. The saddle, to twice those forces, came from a minimum-mode search that tested its curvature and order once but not its ends, and was mostly followed by relaxations across that mode and our own Newton steps along it. HSE06 and PBEsol each moved the atoms again, without strain. Each method has its own lattice and elastic constants, and its cutoff's middle is 450 eV in r²SCAN, 390 eV in HSE06 and 390 eV in PBEsol. Each relaxed cell was searched for lower electronic states. A strained one starts from the unstrained structure and magnetic order, so another form may come lower under strain. Dipoles come from the stress less the perfect supercell's, averaged over the defect's own symmetry. Charged formation energies have Kumagai and Oba's correction, with r²SCAN's static permittivity and its slope in the strain. Their dipoles take the band edge's own slope, in place of the program's estimated offset. A barrier is a plain difference of energies.", "known_error": "This kind missed its check against measurements. The main methods missed five measured migration volumes, all small, by 93% of their mean size on average. Only one was in a host with a gap, germanium, where r²SCAN has the right sign but over twice the size. No saddle's anisotropy was checked. A migration volume can depend on the supercell's size, mostly in oxides and Ge. In r²SCAN a larger supercell changed 13 of 77 migration volumes by over 10% and 0.5 Å³, with a median of 19% among those. Ten of them were among the 32 in oxides, and two among the five in Ge.", "definitions": "Strain and stress are positive in tension. The conventional cell's a lies along x and its b in the plane of x and y, and tensors are listed as xx, yy, zz, yz, xz and xy. The elastic dipole is minus the formation energy's slope in the strain, with the atoms' chemical potentials fixed. The relaxation volume is that energy's slope in the pressure, where 1 Å³ is 6.24 meV/GPa. It's the crystal's change of volume at a fixed number of sites. An atom's listed neighbours are only its nearest, and may leave out bonds that are over about a tenth longer. So these volumes and the series leave out the new site that a vacancy's atom may take elsewhere, which its formation volume and enthalpy would include. A charged defect's values depend on where its electrons go, and have the Fermi level tied to the valence band's top unless they name the conduction band. Where a strain splits either edge, dipoles and slopes take its mean. The barrier is the saddle's energy over the lowest form's, which needn't lie beside it, and leaves out the defect's formation. The migration dipole is the saddle's less the mean over the lowest form's orientations, and a positive migration volume means that pressure raises the barrier. Under biaxial strain the crystal is a film on the named plane with a free face, and under uniaxial stress a bar along the named direction with free sides, both by linear elasticity. Slopes are for the printed orientation under each equivalent plane or direction. The series takes at each sign the one that lowers the energy most, as if the defect could turn, and does so for the form and the saddle separately, so it gives the easiest copy of this hop, which needn't be enough for long-range travel. The barrier's slopes hold only while a strain splits the lowest form's orientations by less than kT.", "notes": ["This charge needn't be the stable one at a given Fermi level.", "The series has no value for the saddle at a biaxial strain of +2%, since its run didn't finish."], "host_crystal": {"space_group": "F-43m", "a_b_c_Å": {"r²SCAN": [6.132, 6.132, 6.132], "HSE06": [6.141, 6.141, 6.141], "PBEsol": [6.111, 6.111, 6.111]}, "volume_per_atom_Å3": {"r²SCAN": 28.82, "HSE06": 28.94, "PBEsol": 28.53}, "bulk_modulus_GPa": {"r²SCAN": 54, "HSE06": 54, "PBEsol": 48}, "elastic_constants_in_r²SCAN_GPa": {"C11": 87, "C12": 37, "C44": 44}, "band_gap_eV": {"r²SCAN": 0.42, "HSE06": 0.73}, "gap_under_pressure_meV_per_GPa": {"r²SCAN": 141.1, "HSE06": 153.1}}, "lowest_form": {"charge": -3, "net_spin_μB": 0, "structure_in_r²SCAN": {"point_group_within_0.04_Å": "m", "in_words": "One B has 4 Sb at 2.35 to 2.38 Å, and lies on a site of Ga, which in the perfect crystal has 4 neighbours at a mean 2.65 Å. A site of Ga, which in the perfect crystal has 4 neighbours at a mean 2.65 Å, is empty, with 3 Sb at 2.30 to 2.32 Å and 1 Sb at 2.55 Å from its middle. The host's other largest moves are Sb by 0.40 Å, Sb by 0.36 Å, Sb by 0.36 Å and Sb by 0.34 Å.", "nearest_atoms_Å": ["B -1.54 -1.54 -0.02", "Sb 0.22 2.88 1.34", "Sb 2.88 0.22 1.34", "Sb 2.87 2.87 -1.32", "Sb -2.90 -2.90 -1.35", "Sb -0.07 -0.07 -1.13", "Sb -2.87 -0.16 1.39", "Sb -0.16 -2.87 1.39"]}, "Bader_charges_and_volumes_in_r²SCAN": "B -0.36 e and 14.6 Å³; the perfect host's Ga +0.38 e and 20.9 Å³; the perfect host's Sb -0.38 e and 36.8 Å³", "elastic_dipole_eV": {"r²SCAN": [-14.1, -14.1, -15.4, -0.1, -0.1, 1.0], "HSE06": [-14.6, -14.6, -15.9, -0.1, -0.1, 1.1]}, "relaxation_volume_Å3": {"r²SCAN": -43.6, "HSE06": -44.9}, "relaxation_volume_with_the_Fermi_level_at_the_conduction_band_Å3": {"r²SCAN": -111.4, "HSE06": -118.4}}, "saddle": {"charge": -3, "net_spin_μB": 0, "structure_in_r²SCAN": {"point_group_within_0.04_Å": "1", "in_words": "One B lies between the sites, with 1 Sb at 2.19 Å, 1 Ga at 2.29 Å and 1 Sb at 2.40 Å. One Sb has 1 B at 2.19 Å and 1 Ga at 2.82 Å, and lies 0.99 Å from a site of Sb, which in the perfect crystal has 4 neighbours at a mean 2.65 Å. A site of Ga, which in the perfect crystal has 4 neighbours at a mean 2.65 Å, is empty, with 1 Sb at 2.22 Å, 2 Sb at 2.38 to 2.39 Å and 1 Sb at 2.94 Å from its middle. A site of Ga, which in the perfect crystal has 4 neighbours at a mean 2.65 Å, is empty, with 1 Sb at 1.73 Å and 3 Sb at 2.40 to 2.50 Å from its middle. The host's other largest moves are Sb by 0.61 Å, Ga by 0.49 Å and Ga by 0.34 Å.", "nearest_atoms_Å": ["Sb 0.43 0.73 -0.20", "B -0.68 -0.96 -1.03", "Sb -2.47 -2.56 -0.96", "Ga 1.22 -1.45 -2.24", "Sb -0.03 -2.80 1.98", "Sb -2.80 -0.05 2.00", "Sb 3.03 3.07 -0.73", "Sb 2.97 0.20 2.00", "Sb 0.07 2.99 2.02", "Ga -1.31 1.46 -2.29", "Ga -4.22 -4.25 0.62"]}, "Bader_charges_and_volumes_in_r²SCAN": "B -0.46 e and 16.8 Å³; Sb +0.28 e and 31.9 Å³", "elastic_dipole_eV": {"r²SCAN": [-17.1, -14.1, -11.6, -0.7, 0.1, -5.1], "HSE06": [-17.5, -15.2, -12.2, -1.0, -0.1, -5.1]}, "relaxation_volume_Å3": {"r²SCAN": -42.6, "HSE06": -44.9}, "relaxation_volume_with_the_Fermi_level_at_the_conduction_band_Å3": {"r²SCAN": -110.4, "HSE06": -118.4}}, "hop": {"largest_moves_between_its_ends": "B by (1.9, 1.9, -2.0) Å and Sb by (1.1, 1.1, 0.9) Å", "barrier_eV": {"r²SCAN": 2.59, "HSE06": 2.75, "PBEsol": 2.33}, "migration_dipole_eV": {"r²SCAN": [-2.5, 0.5, 3.0, -0.7, 0.1, -5.1], "HSE06": [-2.5, -0.2, 2.8, -1.0, -0.1, -5.1], "PBEsol": [-3.0, 0.3, 1.6, 0.4, 0.6, -4.2]}, "migration_volume_Å3": {"r²SCAN": 0.9, "HSE06": 0.0, "PBEsol": -1.2}, "slopes_of_the_barrier": {"meV_per_%_of_biaxial_strain": {"(0 0 1)": {"r²SCAN": 46, "HSE06": 51, "PBEsol": 43}, "(0 1 0)": {"r²SCAN": 0, "HSE06": -4, "PBEsol": 16}, "(1 0 0)": {"r²SCAN": -57, "HSE06": -47, "PBEsol": -47}}, "meV_per_%_of_strain_under_uniaxial_stress": {"[1 1 0]": {"r²SCAN": 74, "HSE06": 77, "PBEsol": 64}, "[1 -1 0]": {"r²SCAN": -30, "HSE06": -28, "PBEsol": -23}, "[1 0 -1]": {"r²SCAN": 1, "HSE06": -3, "PBEsol": 14}, "[0 1 1]": {"r²SCAN": -20, "HSE06": -12, "PBEsol": -27}, "[0 1 -1]": {"r²SCAN": -35, "HSE06": -33, "PBEsol": -19}, "[1 0 1]": {"r²SCAN": -1, "HSE06": -1, "PBEsol": 1}}}, "classical_rates_with_an_assumed_prefactor_of_1e13_per_s": {"at_400_°C": {"log10_of_hops_per_s": {"r²SCAN": -6.4, "HSE06": -7.6, "PBEsol": -4.4}, "factor_at_1_GPa_of_pressure": {"r²SCAN": 0.9, "HSE06": 1.0, "PBEsol": 1.1}, "range_of_the_methods_in_decades": 3.2}}}, "agreement_of_the_methods": "Each of the defect's volumes and slopes has 2 to 3 methods. Of the 13 that aren't close to zero, they differ on the sign of 3 (the migration volume, the biaxial slope for the barrier on (0 1 0) and the uniaxial slope for the barrier on [1 0 -1]), and their range is a median 17% of the largest size.", "series_in_r²SCAN": {"hydrostatic_pressure": {"volume_change_%": [-1.5, 0.0, 1.5], "pressure_GPa": [0.83, 0.0, -0.77], "lowest_form": {"mean_distance_from_B_to_its_4_nearest_Sb_Å": [2.354, 2.365, 2.375], "mean_distance_from_an_empty_site_of_Ga_to_its_neighbours_Å": [2.334, 2.366, 2.397]}, "saddle": {"mean_distance_from_B_to_its_2_nearest_Sb_Å": [2.284, 2.296, 2.306], "mean_distance_from_an_empty_site_of_Ga_to_its_neighbours_less_any_that_has_left_its_site_Å": [2.349, 2.372, 2.395]}, "barrier_eV": [2.595, 2.592, 2.586]}, "biaxial_strain_on_(0 0 1)_unless_another_is_named": {"strain_%": [-2.0, -1.0, 0.0, 1.0, 2.0], "stress_GPa": [-1.99, -0.96, 0.0, 0.89, 1.71], "volume_change_per_unit_strain": 1.15, "lowest_form": {"plane": ["(0 1 0)", "(0 1 0)", null, "(0 0 1)", "(0 0 1)"], "mean_distance_from_B_to_its_4_nearest_Sb_Å": [2.346, 2.355, 2.365, 2.371, 2.377], "mean_distance_from_an_empty_site_of_Ga_to_its_neighbours_Å": [2.322, 2.344, 2.366, 2.395, 2.426]}, "saddle": {"plane": ["(0 0 1)", "(0 0 1)", null, "(1 0 0)", null], "mean_distance_from_B_to_its_2_nearest_Sb_Å": [2.247, 2.271, 2.296, 2.309, null], "mean_distance_from_an_empty_site_of_Ga_to_its_neighbours_less_any_that_has_left_its_site_Å": [2.341, 2.357, 2.372, 2.387, null]}, "barrier_eV": [2.499, 2.55, 2.592, 2.542, null]}, "uniaxial_stress_along_[1 1 0]_unless_another_is_named": {"strain_%": [-1.0, 0.0, 1.0], "stress_GPa": [-0.92, 0.0, 0.87], "volume_change_per_unit_strain": 0.56, "lowest_form": {"direction": ["[0 1 1]", null, "[1 1 0]"], "mean_distance_from_B_to_its_4_nearest_Sb_Å": [2.36, 2.365, 2.366], "mean_distance_from_an_empty_site_of_Ga_to_its_neighbours_Å": [2.356, 2.366, 2.382]}, "saddle": {"direction": ["[1 1 0]", null, "[0 1 -1]"], "mean_distance_from_B_to_its_2_nearest_Sb_Å": [2.284, 2.296, 2.294], "mean_distance_from_an_empty_site_of_Ga_to_its_neighbours_less_any_that_has_left_its_site_Å": [2.367, 2.372, 2.384]}, "barrier_eV": [2.521, 2.592, 2.573]}}, "run_times": ["r²SCAN relaxation and search for lower states of the perfect supercell, in the DFT code (256 atoms): 336 s on 32 vCPUs (Intel Xeon).", "r²SCAN relaxation and search for lower states, in the DFT code (255 atoms): 628 s on 32 vCPUs (AMD EPYC 9755).", "r²SCAN relaxations and searches for lower states under strain of the perfect supercell, in the DFT code, 7 runs (256 atoms): 1,052 to 2,078 s each on 32 vCPUs (AMD EPYC 9755).", "r²SCAN relaxations and searches for lower states under strain, in the DFT code (255 atoms): 4,999 s on 32 vCPUs (AMD EPYC 9755).", "r²SCAN saddle search and search for lower states, in the DFT code (255 atoms): 3,974 s on 32 vCPUs (AMD EPYC 9755).", "r²SCAN saddle searches and searches for lower states under strain, in the DFT code (255 atoms): 9,843 s on 32 vCPUs (Intel Xeon).", "HSE06 relaxation and search for lower states of the perfect supercell, in the DFT code (256 atoms): 101 s on one H100.", "HSE06 relaxation and search for lower states, in the DFT code (255 atoms): 103 s on one H100.", "HSE06 saddle search and search for lower states, in the DFT code (255 atoms): 138 s on one H100.", "PBEsol relaxation and search for lower states of the perfect supercell, in the DFT code (256 atoms): 371 s on 32 vCPUs (AMD EPYC 9755).", "PBEsol relaxation and search for lower states, in the DFT code (255 atoms): 413 s on 32 vCPUs (AMD EPYC 9755).", "PBEsol saddle search and search for lower states, in the DFT code (255 atoms): 2,323 s on 32 vCPUs (AMD EPYC 9755)."]}